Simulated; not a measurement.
{"formula": "CaMgGe2O6", "space_group": "C2/c", "property": "point defect", "of": {"defect": "Li on Ca's site"}, "method": {"name": "r²SCAN supercell at one k-point, searched from several starting structures in PBEsol, corrected for its size, and set against HSE06's band edges", "program": "VASP 6.6.1, with our DFT code for the band edges and the permittivity, and pydefect 0.10.1 for the correction", "known_error": "Twenty-four acceptors' levels were 0.26 eV from measured ones on average, and mostly too deep, and localised holes were up to 0.8 eV too deep; formation energies were 0.5 eV off for Schottky and Frenkel pairs, nearly all in halides, and a like calculation of neutral oxygen vacancies was 0.8 eV off."}, "notes": ["Charges from +3 to −1 were calculated, in a supercell of 80 atoms whose images lie 10.1 Å apart. There, at one mean-value k-point, away from Γ, VASP relaxed 14 defect structures with PBEsol, and then, with r²SCAN, the best at each charge that the defect held. A relaxation stops, often at its first step in the second functional, once it is predicted to gain under 4 meV more in the first or 8 meV in the second, and that gain is counted. One that runs out of steps may have up to 50 meV left. The size correction (after Kumagai and Oba) uses a static permittivity of 8.4 to 9.5 by axis.", "The remaining notes are on the crystal's structure and ground state.", "The gap in r²SCAN is typically 20 to 30% too narrow, by our tests."], "caution": "Some of these results are doubtful; see the notes after them.", "values": {"host_band_gap_eV": 5.17, "stable_charges": null, "transition_levels": [{"charges": "+2/+1", "above_valence_band_eV": null, "below_conduction_band_eV": null}, {"charges": "+1/0", "above_valence_band_eV": null, "below_conduction_band_eV": null}, {"charges": "0/-1", "above_valence_band_eV": 1.48, "below_conduction_band_eV": 3.69, "kind": "hole localised at the defect"}], "formation_energy_with_fermi_level_at_valence_band_top_eV": {"+2": 1.07, "+1": null, "0": 1.66, "-1": 3.14}, "formation_energy_with_fermi_level_in_mid_gap_eV": 0.55, "growth_for_these_energies": {"favours_the_defect": "most", "chemical_potentials_from_elements_at_0_K_eV": {"Li": -3.1, "Ca": -6.32}, "in_equilibrium_with": ["O₂ gas at 1000 K and 1 bar", "solid Li₂GeO₃ from the Materials Project", "solid Li₄Ge₅O₁₂ from the Materials Project", "solid MgGeO₃ from the Materials Project"]}, "unpaired_electrons": {"+2": 1, "+1": 0, "0": 1, "-1": 0}, "capture_of_a_carrier": {"charge_before": 0, "captures": "electron", "zero_phonon_line_eV": 3.69, "relaxation_energy_eV": 1.28, "mean_phonon_energy_meV": 61, "huang_rhys_factor": 20.8, "classical_barrier_to_nonradiative_capture_eV": 1.14, "emission_peak_if_radiative_eV": 2.42, "emission_width_at_300_K_eV": 0.72}}, "structure": {"cell": {"a": 10.124, "b": 8.95, "c": 5.432, "beta": 105.28}, "sites": [["Ca", "4e", 0, 0.1949, 0.25], ["Mg", "4e", 0, 0.5886, 0.25], ["Ge", "8f", 0.2156, 0.0991, 0.7727], ["O", "8f", 0.1081, 0.4089, 0.1333], ["O", "8f", 0.1355, 0.2633, 0.6591], ["O", "8f", 0.1411, 0.0286, 0.0144]], "relaxed_in": "r²SCAN", "starting_structure": "a calculated one from the Materials Cloud three-dimensional crystals database, as copied in the data set Massive Atomic Diversity"}, "ground_state": {"method": "r²SCAN", "program": "our DFT code", "energy_above_hull_meV_per_atom": 0, "magnetic_order": "none"}, "notes_on_the_results": {"notes": ["Aligned by the mean electrostatic potential, HSE06's valence-band top lies 0.80 eV below r²SCAN's, and its conduction-band bottom 0.31 eV above r²SCAN's, whose gap is 4.07 eV with the supercell's settings. Unless it is said below, a deep level stays put while those edges move, so its depth changes by that edge's shift.", "The charges' crossing (+2/−1) lies 0.69 eV above the valence-band top. At the level (0/−1) the hole is localised on a single O (one with 1 Ge, 1 Li and 1 Mg neighbours). Its energy is taken from the orbital that it empties, in the distorted cell with that orbital filled, since r²SCAN would spread it out, and moves with the valence-band top from r²SCAN to HSE06.", "At a charge of −1, it has 4 O at 1.95 to 2.23 Å, where Ca had 8 O at 2.36 to 2.65 Å (of which 4 O are now 3.06 to 3.31 Å away), and lies 0.6 Å off the site. At a charge of +2, with one unpaired electron and 83% of the atoms' spin on two O, it has 6 O at 1.97 to 2.78 Å, where Ca had 8 O at 2.36 to 2.65 Å (of which 2 O are now 2.88 to 3.26 Å away), and lies 0.6 Å off the site, and one O atom has moved 1.8 Å off its site. At a charge of 0 the defect has the localised hole. 85% of its orbital is on one O. The O's bond to Ge, of 1.72 Å, lengthens by 0.09 Å, its bond to Mg, of 2.05 Å, lengthens by 0.16 Å, and its bond to Li, of 2.20 Å, lengthens by 0.23 Å.", "At a charge of 0 the defect can capture an electron from the conduction-band bottom, which frees 3.69 eV. The atoms then move, by 2.6 amu^½ Å in mass-weighted distance, and give 1.28 eV to phonons, so the emission peaks at 2.42 eV. Of that relaxation, 0.40 eV is the correction for the cell's size, mostly for the ions' polarisation beyond it. The motion and its forces are only those within the cell. By the forces that set off that motion, the phonons' mean energy is 61 meV, and so the Huang–Rhys factor is 21. That makes the band 0.66 eV wide at half its height in the cold, and 0.72 eV at 300 K. The two states' parabolas cross 1.1 eV up, which is the classical barrier to capture without light. Any error in HSE06's gap passes into these energies. Stiff modes rule the phonons' mean energy, so the Huang–Rhys factor is a lower bound. In our tests in GaN, this method's emission peaks were 0.15 to 0.9 eV too low.", "The closed shell at a charge of +1 came out unstable beside a stable open one, from whose structure it wasn't started. So a lower form or spin of it may have been missed, and its energy and levels aren't settled. By this method a hole also traps itself in the perfect crystal, by 0.79 eV, so no more than the rest of its depth binds it to the defect.", "These numbers aren't settled, and are only for information. The charges that came out stable are +2, 0 and −1. With the Fermi level at the valence-band top, the formation energy came out at 2.13 eV at a charge of +1. Counted from the valence-band top, the runs put the level (+2/0) at 0.30 eV.", "O₂ is taken as no richer than at 1000 K and 1 bar, and all else is at 0 K. With the Fermi level less than 2.03 eV below the conduction-band bottom its energy is below zero, so it would form until it had pushed the Fermi level back.", "Its structure at a charge of +1 isn't described here, and may differ by bonds that are broken or made. Only the nearest neighbours are listed, so longer bonds may be left out. HSE06 often makes so wide a gap too narrow, by a few tenths of an eV or, in the widest, by over 2 eV, so levels may lie further from one edge or both than is given, and one just inside the true gap may be missed. The edges' error also passes into the formation energies of charged states, and of those with a shallow or localised carrier."]}, "run_times": {"this_property": ["Our DFT code, r²SCAN single point (20 atoms, 48 k-points): 13 s on 4 vCPUs (AMD EPYC).", "Our DFT code, HSE06 single point with band energies (20 atoms, 30 k-points, bands at 1 k-point): 58 s on 16 vCPUs (AMD EPYC).", "Our DFT code, r²SCAN single point with band energies (20 atoms, 90 k-points, bands at 4 k-points): 18 s on 4 vCPUs (AMD EPYC).", "Our DFT code, r²SCAN DFPT Γ-point phonons, permittivity and Born charges with their ground state (20 atoms, 48 k-points, further k-points of its own for the field's response): 53 s on 16 vCPUs (Intel Xeon).", "pydefect, finite-size charge corrections, 24 runs: 2 to 3 s each on 4 vCPUs (AMD EPYC), summing to 53 s.", "Its runs, timed or not, include those on the perfect crystal, and any on an element, but not those behind its hull of competing phases."]}}